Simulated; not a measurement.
{"film": "amorphous In–Ga–Zn oxide (In:Ga:Zn = 10:1:1)", "defect": "an added H₂ molecule", "series": "H₂ molecules in amorphous In–Ga–Zn oxide (In:Ga:Zn = 10:1:1), from site to site", "method": "Plane-wave PAW DFT in our DFT code, at the one k-point (¼, ¼, ¼) and at the film's own fixed lattice. r²SCAN found the structures, with the middle of a smooth cutoff at 330 eV in the searches and then at 540 eV. HSE06, DD-PBE0 and HISS are single points at those structures, at 510 eV. DD-PBE0 has 1/ε∞ = 0.25 of exact exchange, by the film's calculated ε∞, and HISS is a double range-separated hybrid. An even number of electrons was relaxed without spin, and then tested for a lower magnetic state in r²SCAN, but in the hybrids only at saddles with a narrow gap. \"HSE06, relaxed\" is no single point, but has each structure converged again in HSE06. At each charge DFT relaxed starting structures about the site, and for a full shell that stayed there a learned potential proposed more. The lowest form at the site was taken, which needn't be the lowest in the cell. Where hops were searched, it then settled, step by step, into any lower minimum that it reaches with its electrons kept, either over less than 0.2 eV or, if that minimum is no hop away, by a way no higher than its lowest hop. Values are for the settled form unless they say otherwise. Only intact H₂ was searched, and a split pair may lie lower. Its turning is treated as a harmonic vibration, which is crude in a wide void. A formation energy has the Fermi level at the conduction edge, counts O from ½O₂ and H from ½H₂ at rest, and has Kumagai and Oba's correction for a charge's images. A level (q/q′) is the Fermi level at which those charges tie. Levels are counted from the same method's conduction edge in the perfect cell, with its atoms at rest, so a negative one is in the gap and a positive one in the band. That edge is at Γ, from a 2×2×2 mesh. Electrons that spread over more than a quarter of the atoms are the band's, and give no value. Atoms' shares and charges, lengths and harmonic wavenumbers are r²SCAN's. A free energy adds the ideal gas and three modes for each atom that comes or goes, and no other change in the film's vibrations or edges. To see whether the glass itself had relaxed, each full shell's form was undone, with any missing O put back in the best of up to 25 holes. A form one hop away wasn't, and may include such a gain. It's the end of one of the lowest few hops, and others may end lower. In, Ga and Zn count as bonded to O within 2.65, 2.35 and 2.5 Å, and to H within 2.45, 2.2 and 2.25. A bond to O is broken or made if it passes that by 0.15 Å on both sides. Coordinates are in Å from the O, the vacant site, the H or the middle of two H.", "film's_making": "The film is modelled by 7 cubic, periodic and stoichiometric cells of 177 atoms, with no surface and no hydrogen of their own. A learned potential cooled each from a melt, at 30 K/ps from 1,900 to 700 K, at no pressure. Most compositions were cooled more slowly, but those like this one then tend to crystallise. 1 more of this film's cells was dropped for beginning to crystallise. r²SCAN relaxed the cells to zero pressure, though a cube keeps a shear stress of about 1 GPa, and aged them: it put a vacancy (neutral, and +2) or a proton at each O, or a hydride beside each metal atom, relaxed, undid that and relaxed again, and kept any form that was over 0.04 eV lower with no O–O or metal–metal bond. A wider search can still find lower ones. A sputtered or ALD film isn't made so, and its structure may differ.", "known_errors": "At 34 sites r²SCAN's search was repeated with twice the effort and another seed. Of their 60 forms, 49 kept their energy within 0.05 eV. Seven came out lower, by up to 0.4 eV (about 30% of r²SCAN's gap), and four higher, by up to 0.75. Forms in five compositions were relaxed again in cells eight times as large, in r²SCAN at the lower cutoff and with no new search. Some bare vacancies then gave their electrons to the band, and fell by 0.4 to 1.5 eV (30% of r²SCAN's gap or more), so the small cell can hold forms that a film wouldn't. They were all three neutral ones whose filled level lay within 0.3 eV of the conduction edge, three of 13 from there to 0.7, and seven of nine at +1 within 0.6, but none of 13 deeper forms. With electrons kept at the defect, 39 levels moved by 0.05 eV (root mean square; 4% of that gap), and 81 formation energies by 0.06, but 20 others, in which more than five atoms move over 0.5 Å, by 0.18 (15%). At the same structures, 16 r²SCAN levels differed in VASP by 0.04 eV, and 40 formation energies by 0.07 (root mean squares; 3 and 5% of the gap). From each method's conduction edge, 29 levels lay on average 0.57 eV higher in r²SCAN than in the RPA with G₀W₀'s edge, and 0.40 higher in HSE06 (19 and 14% of G₀W₀'s gap). DD-PBE0's and HISS's differed from the RPA's by 2 and 5% of it (root mean squares), though their gaps are 17% wider.", "lab_check": "We found no measured energy of H₂ in such a film, so that is unchecked. In crystalline ZnO, r²SCAN's harmonic H–H stretch was 1.4% under the one that measured lines imply.", "cell": {"atoms": "In60 Ga6 Zn6 O105", "side_Å": 13.31, "film's_density_g/cm³": 6.57}, "site": "cell 2, site 129, an O that was chosen beside its cell's widest void", "cell's_gap_eV": {"r²SCAN": 1.1, "HSE06": 2.11, "DD-PBE0": 2.8, "HISS": 3.0, "HSE06, relaxed": 2.17}, "charges": [{"charge": "0", "starting_structures": "33, of which 2 went to another place or bonding", "hydrogen_is": "H₂", "hydrogen": [{"nearest_O_Å": 2.247, "other_H_Å": 0.747, "Bader_charge_e": 0.0}, {"nearest_O_Å": 2.223, "other_H_Å": 0.747, "Bader_charge_e": -0.01}], "from_the_chosen_site_Å": 2.6, "film's_change": {"furthest_move": "Zn by 0.35 Å"}, "atoms_within_3.5_Å_xyz": "H 0.14 -0.25 -0.24; H -0.14 0.25 0.24; O -0.60 2.42 0.08; O 2.24 -0.47 -1.00; O 0.51 -2.13 1.41; In -1.47 -1.40 1.65; O -1.25 0.50 2.27; O -1.29 0.33 -2.34; Ga -0.95 1.99 -1.66; In 2.58 -1.47 0.90; O -1.80 -2.54 -0.07; In -1.92 -1.63 -2.00; In -2.06 2.28 1.51; O 0.70 2.16 -2.56; O 0.02 -2.56 -2.28; O 2.32 2.54 0.03; In 2.70 1.42 -1.72", "H's_wavenumbers_cm⁻¹": [4302, 596, 576, 474, 377, 319], "formation_energy_eV": {"r²SCAN": 0.27, "HSE06": 0.37, "DD-PBE0": 0.36, "HISS": 0.29, "HSE06, relaxed": 0.37}, "to_add_for_a_free_energy_eV": {"for its H, against 0.05 bar of H₂": {"100 °C": 0.62, "250 °C": 0.83, "400 °C": 1.04}}}], "note_on_the_runs": "A run of rough relaxations has up to four, with the time of all and the steps of the longest.", "run_times": ["rough r²SCAN relaxations of a search, in our DFT code, 11 runs (177 to 179 atoms): 32 to 492 s each on 8 vCPUs (AMD EPYC).", "relaxations with a learned potential, and not DFT (179 atoms): 6 s on one shared H100.", "r²SCAN relaxation and single point, in our DFT code, 2 runs (177 to 179 atoms): 290 to 323 s each on 8 vCPUs (AMD EPYC, Intel Xeon).", "single points in HSE06, DD-PBE0, HISS, with the search for lower states, in our DFT code, 2 runs (177 to 179 atoms): 40 s each on one H200.", "HSE06 relaxation and single point, in our DFT code, 2 runs (177 to 179 atoms): 24 to 27 s each on one H200.", "r²SCAN force constants by finite differences, in our DFT code (179 atoms): 580 s on 8 vCPUs (AMD EPYC).", "the molecule H₂ in each method, in our DFT code (2 atoms): 65 s on one H200.", "single points in r²SCAN, HSE06, DD-PBE0, HISS, with the search for lower states, in our DFT code (177 atoms): 156 s on one H200.", "single points in HSE06, with the search for lower states, in our DFT code (177 atoms): 43 s on one H200."]}